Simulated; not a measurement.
{"formula": "C8H7NO2S", "space_group": "P2_1/c", "property": "Bader charges", "method": {"name": "r²SCAN+rVV10, with Bader's analysis of the density", "program": "our DFT code", "known_error": "In our tests on over 100 crystals, our DFT code's and VASP's mean charges of an element differed by 0.01 e in the median, and by about 0.3 e at most, in perchlorates, where our DFT code's match a calculation with all the electrons."}, "notes": ["Sites are numbered by element in the order of the structure's list, and are given only where an element's atoms differ by 0.05 e or more.", "A Bader charge is not an oxidation state: in a salt it's usually smaller, and in an alloy it also counts how the atoms share the space.", "Our own script averages the atoms' charges, and gives any maximum of the density on a bond between two like atoms of a non-metal or metalloid to those atoms.", "The remaining notes are on the crystal's structure and ground state.", "In a crystal of molecules, the gap in r²SCAN+rVV10 was typically 35 to 45% narrower than by G₀W₀ in our tests."], "structure": {"cell": {"a": 6.315, "b": 15.277, "c": 8.261, "beta": 93.64}, "sites": [["C", "4e", 0.0151, 0.1492, 0.4032], ["C", "4e", 0.0481, 0.1951, 0.9037], ["C", "4e", 0.1307, 0.2229, 0.3682], ["C", "4e", 0.1448, 0.6857, 0.5242], ["C", "4e", 0.179, 0.6561, 0.0251], ["C", "4e", 0.2563, 0.7394, 0.989], ["C", "4e", 0.2999, 0.5759, 0.9855], ["C", "4e", 0.3377, 0.0837, 0.0448], ["H", "4e", 0.0746, 0.0851, 0.373], ["H", "4e", 0.204, 0.6212, 0.4963], ["H", "4e", 0.2808, 0.2176, 0.3125], ["H", "4e", 0.2535, 0.5205, 0.0583], ["H", "4e", 0.2715, 0.5593, 0.8572], ["H", "4e", 0.4058, 0.7449, 0.9318], ["H", "4e", 0.4698, 0.5861, 0.0065], ["O", "4e", 0.0598, 0.0283, 0.8307], ["O", "4e", 0.3527, 0.1258, 0.7492], ["N", "4e", 0.4397, 0.0739, 0.1646], ["S", "4e", 0.1934, 0.1033, 0.8579]], "relaxed_in": "r²SCAN+rVV10", "starting_structure": "a measured one from the Crystallography Open Database"}, "values": {"mean_charges_e": {"C": 0.06, "H": 0.07, "O": -1.35, "N": -1.19, "S": 2.87}, "charges_of_unlike_sites_e": {"C1": -0.01, "C2": -0.24, "C3": -0.02, "C4": -0.01, "C5": 0.0, "C6": -0.01, "C7": -0.01, "C8": 0.8, "H1": 0.09, "H2": 0.11, "H3": 0.1, "H4": 0.04, "H5": 0.06, "H6": 0.07, "H7": 0.05}, "mean_basin_volumes_Å3": {"C": 11.1, "H": 6.4, "O": 18.3, "N": 21.7, "S": 6.5}}, "ground_state": {"method": "r²SCAN+rVV10", "program": "our DFT code", "energy_above_hull_meV_per_atom": 331, "magnetic_order": "none"}, "notes_on_the_results": {"notes": ["The remaining notes are on the crystal's structure and ground state.", "Its volume ends 6% smaller than in the measured structure from which it began. The calculation leaves out thermal and zero-point expansion."]}, "run_times": {"this_property": ["Our DFT code, r²SCAN+rVV10 single point with Bader charges (76 atoms, 48 k-points): 67 s on 16 vCPUs (Intel Xeon)."]}}